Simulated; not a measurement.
{"material": "amorphous Zr₇₃La₂₁Ti₆ oxide", "nominal_atomic_percent": {"La": 7.25, "O": 65.46, "Ti": 2.07, "Zr": 25.22}, "how_its_cells_were_made": "The learned potential PET-MAD-S 1.6 cooled 6 melts of about 100 atoms (starting temperature 3800 to 4100 K) at 84 to 260 K/ps, with its pressure corrected to DFT's, to 45% of their starting temperature, and then to 300 K in a few ps. VASP, in r²SCAN+rVV10 without spin, then relaxed each glass's atoms and volume at 0 K. Springs kept the hot anions from pairing. So fast a quench leaves more disorder than a real glass has, and the composition may really crystallise or unmix.", "cell": "Number 2 of 6. One cell's values scatter about the glass's.", "atoms_in_the_cell": {"La": 6, "O": 63, "Ti": 2, "Zr": 25}, "structure": {"method": "A learned potential's quench, last relaxed in r²SCAN+rVV10 by our DFT code.", "cubic_cell_side_angstrom": 10.888, "positions_angstrom": {"La": [[9.63, 3.67, 6.98], [0.5, 6.68, 1.05], [2.91, 3.44, 6.75], [2.85, 4.27, 2.9], [3.63, 10.45, 6.31], [8.05, 7.95, 2.88]], "O": [[3.98, 6.68, 3.18], [7.34, 9.76, 7.32], [5.86, 8.03, 8.44], [9.88, 0.58, 6.19], [2.69, 7.74, 0.33], [5.29, 8.93, 3.49], [4.71, 5.02, 6.99], [9.69, 10.47, 0.37], [10.05, 10.63, 8.91], [2.12, 10.75, 10.41], [7.38, 3.57, 3.83], [5.46, 1.62, 2.65], [3.82, 8.08, 5.86], [9.6, 4.53, 4.8], [6.53, 6.54, 1.34], [8.22, 4.74, 1.65], [6.8, 3.06, 6.59], [7.56, 0.9, 9.28], [0.8, 2.45, 6.05], [5.01, 4.13, 4.26], [0.4, 8.1, 9.85], [0.25, 4.76, 2.78], [7.73, 6.33, 9.52], [5.34, 0.82, 7.91], [4.09, 1.69, 5.41], [10.3, 7.27, 3.34], [4.45, 2.88, 8.88], [0.6, 7.81, 5.59], [9.36, 7.85, 0.72], [9.49, 8.07, 8.15], [6.59, 6.27, 3.98], [5.2, 8.86, 0.6], [8.26, 8.22, 5.47], [9.79, 1.84, 3.58], [8.51, 3.22, 9.06], [0.5, 10.81, 2.58], [8.01, 5.56, 6.86], [8.66, 2.02, 1.09], [4.69, 4.33, 1.41], [2.32, 4.18, 8.94], [2.94, 2.31, 0.1], [1.36, 9.53, 7.75], [9.41, 9.87, 3.83], [0.32, 1.92, 0.52], [2.0, 2.07, 3.07], [5.33, 0.55, 10.61], [4.65, 6.17, 9.7], [3.49, 10.45, 1.99], [0.08, 5.61, 6.92], [1.76, 8.25, 2.72], [2.03, 5.01, 4.96], [6.31, 3.9, 10.18], [4.01, 9.79, 8.77], [2.17, 4.83, 0.6], [1.42, 10.53, 5.17], [7.44, 10.24, 2.05], [7.59, 9.0, 10.04], [2.45, 7.22, 8.24], [2.49, 1.14, 7.76], [0.02, 2.24, 8.78], [10.33, 4.8, 10.51], [6.9, 0.45, 4.89], [5.95, 6.98, 6.18]], "Ti": [[9.5, 8.92, 10.12], [4.99, 7.48, 4.49]], "Zr": [[6.25, 4.84, 2.53], [0.47, 0.49, 7.58], [1.04, 3.55, 10.32], [6.49, 2.51, 8.58], [3.64, 8.36, 1.96], [6.22, 10.16, 8.96], [4.36, 6.88, 7.62], [7.7, 7.56, 7.33], [6.2, 7.35, 10.48], [9.44, 1.36, 10.05], [4.08, 4.32, 10.34], [6.43, 4.98, 5.75], [0.69, 1.35, 4.4], [2.32, 8.89, 9.61], [0.44, 9.03, 3.94], [9.36, 3.7, 2.95], [0.48, 7.5, 7.6], [1.89, 0.86, 1.35], [5.56, 10.83, 1.62], [8.21, 4.69, 10.45], [9.2, 0.37, 2.14], [8.33, 10.28, 5.66], [5.84, 2.1, 4.53], [3.67, 1.03, 9.44], [0.26, 5.84, 4.76]]}}, "density": {"method": "The volume that VASP's r²SCAN+rVV10 gave after the learned potential's quench.", "known_error": "It was 4% from the measured density (root mean square) in 45 oxide glasses and dense films.", "g_per_cm3": 5.43}, "thermal_conductivity": {"method": "Calculated by the harmonic theory of Allen and Feldman, in r²SCAN+rVV10 without spin, by our plane-wave PAW DFT code. That relaxed the cell's atoms again at its volume, to 0.003 eV/Å, and found its force constants by perturbation theory, at 500 eV and Γ. They were interpolated to 4×4×4 wavevectors, with the long-ranged forces of the Born charges. A mode's diffusivity sums its couplings to the others by the heat flux, and we gave that sum's delta function a Gaussian's standard deviation of 1.1 meV, which is four spacings of the lower half of the modes. The modes have Bose–Einstein statistics, and the structure is frozen at every temperature. Anharmonicity, the long free paths of sound waves, any electrons' heat and a film's interfaces are left out.", "known_error": "It usually reads low, and it failed its check on films. For about 55 bulk oxide glasses at room temperature, it gave a median 0.8 of the measured value, and 0.65 to 1.1 for eight in ten. About a quarter of those were measured as diffusivities, which we multiplied by our own heat capacities. For 19 oxide and nitride films the median was 0.8 too, but that range was 0.5 to 1.6, and it predicted the changes between one laboratory's films no better than assuming none. In–Zn and In–Ga–Zn oxides read 0.45 to 0.75, and no oxide of Hf or Zr could be checked. Other temperatures are nearly unchecked, and the cold values can be much lower still, as Si₃N₄'s was at 100 K.", "at_300_k_w_per_m_k": 0.942, "along_x_y_and_z_at_300_k_w_per_m_k": [0.965, 0.917, 0.944], "by_temperature_w_per_m_k": {"100 K": 0.461, "150 K": 0.648, "200 K": 0.782, "250 K": 0.876, "300 K": 0.942, "400 K": 1.02, "500 K": 1.07, "600 K": 1.09}}, "dielectric_response": {"method": "Perturbation theory in r²SCAN+rVV10 by our DFT code, on a shifted 2×2×2 mesh, with the ions' part from the harmonic modes at Γ. One soft mode can dominate that part in a cell.", "known_error": "These weren't themselves checked against measurements. In 356 oxide cells both constants were a median 2% above those of a method in VASP, whose static constant erred by about 25% against measured oxides. That one was 1.6 to 1.8 times too high for five of nine films with much La or Zr, and only 0.4 to 0.6 of the four highest measured constants, those of Nb₂O₅, SrTa₂O₆, LaLuO₃ and a bismuth borate.", "electronic_dielectric_constant": 4.51, "static_dielectric_constant": 23.3, "mean_born_charges_e": {"La": 4.38, "O": -2.58, "Ti": 4.58, "Zr": 5.08}}, "notes_on_the_results": {"remarks": ["1 of the 6 melts showed Bragg peaks at first, and ended amorphous only when cooled again, faster."]}, "run_times": ["r²SCAN+rVV10 relaxation, perturbation theory with a field and Allen–Feldman sums in our DFT code (96 atoms): 571 s on 16 vCPUs (AMD EPYC)."]}